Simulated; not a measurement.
{"formula": "Na2BiNi2O6", "space_group": "C2/m", "property": "magnetic ground state among collinear orders", "method": {"name": "r²SCAN+U (U = 2.4 eV on Ni)", "program": "dft", "known_error": "On oxides and halides with a U in our tests, it told rightly whether a magnet has a net moment or is an antiferromagnet in 158 of 184, missed measured ordered moments by 0.3 μB on average, and gave an order to 10 of 11 that really have none. Its competing phases and elements may have used any of our builds. Put on one zero, their energies agreed within 0.13 meV per atom in nine of ten, but about one magnetic run in fifty ended in another state."}, "notes": ["The moments are spins alone, and a site's is that within a sphere whose radius is about 0.4 of its atom's shortest bond.", "A label such as O2 counts that element's sites, in the structure's order.", "The values with spin–orbit coupling rest on a further run, with no atom moved and the spins started along c. All the others leave it out."], "caution": "Some of these results are doubtful; see the notes after them.", "structure": {"cell": {"a": 5.376, "b": 9.102, "c": 5.851, "beta": 110.2}, "sites": [["Na", "4g", 0, 0.1757, 0], ["Bi", "2c", 0, 0, 0.5], ["Ni", "4h", 0, 0.3333, 0.5], ["O", "4i", 0.2728, 0, 0.31], ["O", "8j", 0.2278, 0.1765, 0.6985]], "relaxed_in": "r²SCAN+U (U = 2.4 eV on Ni)", "starting_structure": "a calculated one from the Alexandria database"}, "values": {"magnetic_order": "antiferromagnetic", "kind_of_order_is_decided_in_this_method": false, "net_moment_μB_per_formula_unit": 0.0, "site_moments_μB": {"Ni": [1.45, -1.45], "O2": [0.1, -0.1]}, "with_spin_orbit": {"sizes_of_spin_moments_μB": {"Ni": 1.45}}, "without_it_on_the_same_k_points": {"sizes_of_spin_moments_μB": {"Ni": 1.45}}, "list_of_orders": [{"order": "the ground state's order (spins opposed in none of the Ni–Ni pairs at 3.03 Å, all at 3.09 Å, all at 5.74 Å and none at 5.85 Å)", "energy_meV_per_magnetic_atom": -1.5}, {"order": "spins opposed in none of the Ni–Ni pairs at 3.03 Å, all at 3.09 Å, none at 5.74 Å and all at 5.85 Å", "energy_meV_per_magnetic_atom": -0.4}, {"order": "parallel spins", "energy_meV_per_magnetic_atom": 0}, {"order": "spins opposed in none of the Ni–Ni pairs at 3.03 Å, none at 3.09 Å, all at 5.74 Å and all at 5.85 Å", "energy_meV_per_magnetic_atom": 0.6}, {"order": "spins opposed in all of the Ni–Ni pairs at 3.03 Å, half at 3.09 Å, half at 5.74 Å and none at 5.85 Å", "energy_meV_per_magnetic_atom": 21}]}, "ground_state": {"method": "r²SCAN+U", "program": "dft", "energy_above_hull_meV_per_atom": 39}, "notes_on_the_results": {"notes": ["By their coarse meshes of k-points, the list's energies can be several meV off.", "The magnetic order is undecided, since the lowest states are too close to rank with confidence. One of them has a net moment of 3.0 μB per formula unit, and the values are for another. Spins are parallel out to 3.03 Å, and opposed in all of the Ni–Ni pairs at 3.09 Å. The spins form alternating (100) layers, 2.5 Å apart.", "This is the lowest state found from 14 collinear starts. The list's distances and energies, per Ni, are from rougher runs with fewer k-points, on the structure relaxed from parallel spins. With the full k-points, and relaxed only where that promised a gain, this state lies 2.4 meV per Ni below parallel spins. Relaxing this order promised next to no gain, so its structure is the one to which the parallel start relaxed. The list leaves out further states, from +14.1 up.", "The electrons with a U may settle in several states, and this is the lowest that a search found in this cell.", "The ground state's Fermi level lies about 0.4 eV below a gap of about 1.1 eV, with 2 holes between them for every 22 atoms.", "The crystal comes out as a metal with its U, which suits insulators: a U favours moments, and an order of charges or orbitals that would open a gap can be missed."]}}